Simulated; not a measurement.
{"formula": "Ca3RuN3", "space_group": "Cmcm", "property": "band gap and magnetic moments under pressure", "method": {"name": "r²SCAN, from cells of slightly less and more volume with the shape and atoms relaxed, at 0 K", "program": "dft", "known_error": "In our tests of r²SCAN on nine mostly stiff crystals without moments, the gap's dE/d ln V was on average 1.0 eV from the measured one and its dE/dP 7 meV per GPa, though a soft crystal's error per GPa can be many times that, and those tests say nothing of a magnet's slopes."}, "notes": ["The remaining notes are on the crystal's structure and ground state.", "r²SCAN can choose the wrong magnetic order, or give one to a crystal that really has none."], "caution": "The crystal's structure or ground state is in some doubt; see the notes after the results.", "structure": {"cell": {"a": 8.51, "b": 10.323, "c": 4.983}, "sites": [["Ca", "4c", 0, 0.1058, 0.25], ["Ca", "8g", 0.2157, 0.3831, 0.25], ["Ru", "4c", 0, 0.6907, 0.25], ["N", "4c", 0, 0.8779, 0.25], ["N", "8g", 0.2031, 0.6232, 0.25]], "relaxed_in": "r²SCAN", "starting_structure": "a calculated one from the Alexandria database"}, "values": {"gap_slope_with_pressure_meV_per_GPa": null, "gap_slope_with_log_volume_eV": null, "least_direct_gap_slope_with_log_volume_eV": null, "log_moment_slope_with_log_volume": 0.42, "hydrostatic_bulk_modulus_GPa": 94.4}, "ground_state": {"method": "r²SCAN", "program": "dft", "energy_above_hull_meV_per_atom": 0, "band_gap_eV": 0.05, "magnetic_order": "antiferromagnetic"}, "notes_on_the_results": {"notes": ["With 1% less and more volume (steps of 0.01 in ln V), and the shape and atoms relaxed, in the same magnetic order, the pressure changes by +0.96 and −0.93 GPa, which is a bulk modulus of 94.4 GPa. Each 1% of volume changes a by 0.29%, b by 0.40% and c by 0.31%.", "The r²SCAN gap falls under 0.05 eV, which counts as none, when squeezed, so no slope is given. From the squeezed cell to the stretched one, the conduction bands begin 0.032, 0.054 and 0.075 eV above the top of the valence bands.", "The integral of the spin density's size, which is 0.16 μB per atom, changes by −0.42% when squeezed and by +0.42% when stretched, so d ln m/d ln V is 0.42.", "The remaining notes are on the crystal's structure and ground state.", "Learned potentials relaxed some other structures of this formula and put them higher, and DFT didn't calculate them, so one may still be lower.", "Calculated moments can open a gap as narrow as this crystal's in one that is really a metal, as r²SCAN's do in TaSe₂, though a real gap may also be wider.", "The ground state leaves out spin–orbit coupling, which is strong on Ru, and can change or remove the moments, and with them the order and any gap."]}, "run_times": {"this_property": ["r²SCAN relaxation in a fixed cell, 6 runs (14 atoms, 432 k-points, spin-polarised): from 27 s (3 steps) to 90 s (4 steps) on 16 vCPUs, summing to 5.2 min.", "r²SCAN single point with band energies, 3 runs (14 atoms, 432 k-points, spin-polarised): from 30 s (bands at 183 k-points) to 84 s (bands at 188 k-points) on 16 vCPUs, summing to 2.4 min.", "Together these used 2.0 vCPU-hours."]}}